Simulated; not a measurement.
{"formula": "As2Te2O9", "space_group": "Cc", "property": "piezoelectric response", "method": {"name": "r²SCAN, from the Berry phases and stresses of strained cells, the Born charges and the vibrations at Γ, at 0 K", "program": "dft", "known_error": "In our tests of r²SCAN on three crystals like wurtzite, d₃₃ was 2 to 20% from the measured one, and a soft crystal's coefficients, or those whose electrons' and atoms' parts largely cancel, can be much further off."}, "notes": ["The coefficients are the independent ones of one domain, in Voigt's notation, with x along a and y in the plane of a and b. e is for a held strain, and d for a free crystal. Both change sign in the inverted crystal.", "The values leave out spin–orbit coupling.", "The remaining notes are on the crystal's structure and ground state.", "The gap in r²SCAN is typically 20 to 30% too narrow, by our tests."], "values": {"largest_longitudinal_e_C_per_m2": 0.39, "largest_longitudinal_d_pC_per_N": 9.8, "largest_shear_d_pC_per_N": 14.2, "size_of_hydrostatic_d_pC_per_N": 4.6, "largest_longitudinal_g_mV_m_per_N": 68.5, "largest_thickness_coupling_k2_percent": 1.8, "largest_shear_thickness_coupling_k2_percent": 2.8, "largest_clamped_film_e31f_C_per_m2": 0.54, "largest_harvesting_figure_GPa": 1.9, "e_C_per_m2": {"e11": 0.25, "e12": 0.26, "e13": 0.13, "e15": 0.03, "e24": -0.19, "e26": -0.13, "e31": -0.01, "e32": -0.28, "e33": 0.37, "e35": -0.17}, "d_pC_per_N": {"d11": 1.3, "d12": 2.2, "d13": 0.4, "d15": 1.6, "d24": -4.8, "d26": -2.7, "d31": -0.1, "d32": -6.8, "d33": 9.5, "d35": -4.7}, "elastic_constants_GPa": {"C11": 131, "C12": 43.6, "C13": 24.9, "C22": 90.8, "C23": 34.9, "C33": 63.8, "C44": 36.1, "C55": 36.5, "C66": 35.7, "C15": -15.9, "C25": -3.4, "C35": -2.8, "C46": 6.1}}, "structure": {"cell": {"a": 5.562, "b": 14.016, "c": 9.927, "beta": 104.42}, "sites": [["As", "4a", 0, 0.0935, 0], ["As", "4a", 0.0626, 0.1878, 0.586], ["Te", "4a", 0.0276, 0.4645, 0.0559], ["Te", "4a", 0.2635, 0.2079, 0.2923], ["O", "4a", 0.0128, 0.1951, 0.4107], ["O", "4a", 0.0156, 0.2067, 0.9474], ["O", "4a", 0.0345, 0.294, 0.6602], ["O", "4a", 0.0881, 0.0924, 0.1769], ["O", "4a", 0.1932, 0.02, 0.9412], ["O", "4a", 0.2073, 0.4481, 0.4397], ["O", "4a", 0.3555, 0.1456, 0.6459], ["O", "4a", 0.3607, 0.3893, 0.1312], ["O", "4a", 0.483, 0.1121, 0.391]], "relaxed_in": "r²SCAN", "starting_structure": "a guess, made by putting other elements into another crystal's structure, and relaxing or resizing it with learned potentials"}, "ground_state": {"method": "r²SCAN", "program": "dft", "energy_above_hull_meV_per_atom": 9, "magnetic_order": "none"}, "notes_on_the_results": {"notes": ["The longitudinal e is largest in size along (x, y, z) = (−0.17, 0.00, 0.99), at +0.39 C/m². Of that, +0.04 comes from the electrons with the atoms held, and +0.35 from the atoms' shifts, to which the vibration at 171 cm⁻¹ (44% Te, 41% O and 15% As, by kinetic energy) gives +0.41.", "A plate's most nearly longitudinal thickness vibration has a coupling k² of up to 1.8%, with the plate's normal along (x, y, z) = (−0.05, 0.00, 1.00). Along it, the static permittivity with the cell held is 15.2, and the stiffness against stretching is 65 GPa. A shear thickness vibration's k² is up to 2.8%, with the normal along (x, y, z) = (0.00, 0.54, 0.84). Its motion is along (x, y, z) = (−0.10, 0.73, −0.68), with an e of 0.28 C/m² in size and a stiffness at zero field of 21.6 GPa. The static permittivity along that normal is 14.6.", "In a film that its substrate holds in the plane, the transverse coefficient e₃₁,f, which is the charge on its faces for a stretch in the plane, is up to 0.54 C/m² in size, with the film's normal along (x, y, z) = (−0.32, 0.00, 0.95). With that normal, e₃₁,f is −0.54 C/m² for a stretch along (x, y, z) = (0.00, 1.00, 0.00), against −0.28 for one across that. Of the −0.54, −0.03 comes from the electrons with the atoms held, and −0.51 from the atoms' shifts, to which the vibration at 171 cm⁻¹ (44% Te, 41% O and 15% As, by kinetic energy) gives −0.46. The harvesting figure e₃₁,f²/ε is up to 1.9 GPa, with the normal along (x, y, z) = (−0.18, 0.00, 0.98), where e₃₁,f is 0.53 C/m² in size and the film's relative permittivity is 16.5.", "In size, the largest longitudinal d is 9.8 pC/N, along (x, y, z) = (−0.15, 0.00, 0.99). The largest voltage coefficient g of a plate with electrodes on its faces, which is d over the free crystal's permittivity, both along its normal, is 68.5 mV m/N, along (x, y, z) = (−0.01, 0.00, 1.00). The largest shear coefficient of any cut is 14.2 pC/N in size, with the field along (x, y, z) = (0.00, 0.54, 0.84), and the shear in a plane that contains the field. The hydrostatic coefficient, which is the polarisation that an equal pressure on all sides gives, is 4.6 pC/N in size."]}, "run_times": {"this_property": ["r²SCAN DFPT Γ-point phonons, permittivity and Born charges with their ground state (26 atoms, 30 k-points, further k-points of its own for the field's response): 1.7 min on 16 vCPUs (Intel Xeon).", "r²SCAN single point with Berry-phase polarisation, 9 runs (26 atoms, 75 k-points): 17 to 38 s each on 16 vCPUs (Intel Xeon), summing to 4.1 min.", "Together these used 93 vCPU-minutes."]}}